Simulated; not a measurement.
{"formula": "Cs4CeF7", "space_group": "C2/m", "property": "refractive index and optical absorption", "method": {"name": "r²SCAN+U by independent particles, moved to HSE06's gap, without excitons, local fields, phonons or spin–orbit coupling", "program": "dft", "known_error": "We have no test on magnets, and in our tests on 54 other crystals with direct gaps over 1.2 eV, it missed the refractive index measured below the gap by 3% on average."}, "notes": ["In a magnet one shift for all transitions is crude, and those within an ion's own shell, which colour many such crystals, are missing. r²SCAN+U misplaces the f levels of Ce, so the transitions from or to them are unreliable.", "Spin–orbit coupling, which is left out, splits a partly filled f shell, and may change the gap and this spectrum markedly.", "The onsets share the error of HSE06's gap. We have no test on such magnets, and in our tests on 44 magnetic insulators of 3d metals HSE06 missed the measured gap by 0.7 eV on average.", "The remaining notes are on the crystal's structure and ground state.", "In our tests on UO₂, CeO₂ and CeF₃, the gap in r²SCAN+U was about 1 to 3 eV too narrow (against the measured gaps in Chen and Kaltsoyannis, J. Phys. Chem. C 126, 11426, 2022; Lukens et al., Chemical Science, 2023; and Itoh et al., Journal of Luminescence, 2009).", "r²SCAN+U can choose the wrong magnetic order, or give one to a crystal that really has none."], "caution": "The crystal's structure or ground state is in some doubt; see the notes after the results.", "values": {"refractive_index_at_long_wavelengths": 1.46, "electronic_permittivity": 2.14, "refractive_index_at_589_nm": 1.47, "refractive_index_at_589_nm_by_polarisation": {"along b": 1.46, "nearly perpendicular to the ab plane": 1.47, "at 8° from a": 1.48}, "birefringence_at_long_wavelengths": 0.014, "birefringence_at_589_nm": 0.015, "abbe_number": 74, "onset_of_direct_absorption_at_1_per_μm_eV": 5.14, "onset_above_band_gap_eV": 1.5, "onset_of_direct_absorption_at_10_per_μm_eV": 8.97, "direct_absorption_at_589_nm_per_μm": 0, "efficiency_of_an_ideal_solar_cell_0.5_μm_thick_by_direct_absorption_percent": 0.0}, "structure": {"cell": {"a": 14.724, "b": 4.708, "c": 11.22, "beta": 123.55}, "sites": [["Cs", "4i", 0.2767, 0, 0.66], ["Cs", "4i", 0.4242, 0, 0.2701], ["Ce", "2a", 0, 0, 0], ["F", "2b", 0, 0.5, 0], ["F", "4i", 0.0245, 0, 0.2198], ["F", "4i", 0.1839, 0, 0.1171], ["F", "4i", 0.3599, 0, 0.4742]], "relaxed_in": "r²SCAN+U (U = 1 eV on Ce)", "starting_structure": "a calculated one from the Alexandria database"}, "ground_state": {"method": "r²SCAN+U", "program": "dft", "energy_above_hull_meV_per_atom": 63, "magnetic_order": "ferromagnetic", "kind_of_order_is_decided_in_this_method": false}, "notes_on_the_results": {"notes": ["Every transition is moved up by 1.43 eV, which makes the least direct gap 3.64 eV, as in HSE06. That is also its band gap.", "The transition across r²SCAN+U's least direct gap, at Γ, is forbidden or nearly so: its Kane energy 2|p|²/m is under 0.01 eV. No transition at that point up to 3.0 eV higher has a mean Kane energy of 1 eV.", "Direct absorption that is under 1 per μm, but can still matter in a thick piece, begins at the least direct gap of 3.64 eV.", "Some polarisation reaches 1 per μm at 5.11 eV, and each has done so by 5.59 eV. But they don't all reach it at once until 7.43 eV.", "Up to 11 eV, the mean ε₂, smoothed by 0.1 eV, has a peak of 0.10 at 5.4 eV.", "The remaining notes are on the crystal's structure and ground state.", "Started from a learned potential's guess instead, DFT relaxes the crystal into another form, with space group C2/m and 25.11 Å³ per atom, which is 3 meV per atom lower.", "The magnetic order is undecided, since the lowest states are too close to rank with confidence."]}, "run_times": {"this_property": ["HSE06 single point with band energies (12 atoms, 24 k-points, bands at 3 k-points, spin-polarised): 2.5 min on 16 vCPUs (Intel Xeon).", "r²SCAN+U single point with independent-particle optics, 2 runs (12 atoms, 144 k-points, spin-polarised): 51 s (1 k-point for the optics, 34 empty bands) and 8.4 min (71 empty bands, k·p interpolation between the k-points) on 16 vCPUs (Intel Xeon).", "Together these used 3.1 vCPU-hours."]}}